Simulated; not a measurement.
{"formula": "Ag3Zr3S8", "space_group": "R-3m", "property": "electric field gradients and quadrupole couplings", "method": {"name": "r²SCAN", "program": "dft", "known_error": "In our tests on 74 crystals, 83 quadrupole couplings of various elements lay typically 10% from the measured ones, and within 25% four times in five, though small ones can be far off."}, "notes": ["The gradients are for atoms at rest. Vzz is the tensor's principal value of largest size. A coupling is the size of eQVzz/h, for the isotope's tabulated quadrupole moment Q (Stone, IAEA, INDC(NDS)-0833, 2021). A site's number counts its element's sites in the structure's order."], "caution": "Some of these results are doubtful; see the notes after them.", "structure": {"cell": {"a": 7.585, "c": 18.814}, "sites": [["Ag", "3a", 0, 0, 0], ["Ag", "6c", 0, 0, 0.3785], ["Zr", "9d", 0.5, 0, 0.5], ["S", "6c", 0, 0, 0.2427], ["S", "18h", 0.1555, 0.8445, 0.0907]], "relaxed_in": "r²SCAN", "starting_structure": "a calculated one from the Alexandria database"}, "values": {"sites": {"Ag1": {"Vzz_1e21_V_per_m2": -1.97, "asymmetry": 0.0}, "Ag2": {"Vzz_1e21_V_per_m2": 1.66, "asymmetry": 0.0}, "Zr": {"Vzz_1e21_V_per_m2": 4.61, "asymmetry": 0.17, "isotope": "91Zr", "quadrupole_coupling_size_MHz": 19.6, "highest_NQR_line_MHz": 5.85}, "S1": {"Vzz_1e21_V_per_m2": 1.92, "asymmetry": 0.0, "Vzz_axis": "along c (towards a neighbouring Ag)", "isotope": "33S", "quadrupole_coupling_size_MHz": 3.22, "highest_NQR_line_MHz": 1.61}, "S2": {"Vzz_1e21_V_per_m2": 4.48, "asymmetry": 0.62, "Vzz_axis": "at 43° to its shortest bond (to Ag)", "isotope": "33S", "quadrupole_coupling_size_MHz": 7.52, "highest_NQR_line_MHz": 3.99}}}, "ground_state": {"method": "r²SCAN", "program": "dft", "energy_above_hull_meV_per_atom": 34, "magnetic_order": "none"}, "notes_on_the_results": {"notes": ["By Löwdin's projections, S1's p orbital along the axis of Vzz holds 1.59 electrons, and the two across it 1.59 each on average; S2's p orbital along the axis of Vzz holds 1.56 electrons, and the two across it 1.61 each on average. These counts move charge from anions to cations, so they compare only between sites with like neighbours, and to about 0.03 electron. In our tests an imbalance of under 0.2 electron followed the gradient poorly.", "At Ag1, Ag2 and Zr, a coarser mesh of k-points may change the gradient by up to a quarter, or by 0.04 × 10²¹ V/m² where it is small."]}, "run_times": {"this_property": ["r²SCAN single point with electric field gradients, 2 runs (14 atoms): 11 s (7×7×7 k-mesh) and 13 s (9×9×9 k-mesh) on 16 vCPUs (Intel Xeon).", "r²SCAN single point (14 atoms, 7×7×7 k-mesh): 13 s on 16 vCPUs (Intel Xeon).", "Together these used 9.9 vCPU-minutes."]}}